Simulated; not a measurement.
{"formula": "UN", "space_group": "Fm-3m", "property": "relaxed structure and ground state", "method": {"name": "PBEsol", "program": "VASP 6.6.1", "in_general": "The crystal is relaxed with density functional theory in VASP, a plane-wave PAW code, using PBEsol, a GGA functional, with spin. DFT starts from a learned potential's guess (PET-MAD or PET-OMat) where that lies near the starting structure, and from the starting structure too where the guess goes far. A few collinear magnetic orders are tried wherever a moment survives, and the relaxation keeps the starting symmetry unless such an order lowers it. All this is at 0 K, for perfectly ordered crystals, without zero-point energy, spin–orbit coupling, a Hubbard U or long-range dispersion forces. VASP gives the energies, forces and stresses, and our own optimiser moves the atoms and the cell, with the stress corrected for the finite cutoff.", "caveats": ["The moments on uranium are the spins alone, without the orbital moment, which opposes the spin and is usually as large or larger. The real moments on uranium, and their order, may be quite different, and in many such metals they vanish.", "Spin–orbit coupling, which is left out, splits the 5f bands of uranium, and DFT can miss strong correlation in them, so the real states at the Fermi level may be quite different."]}, "notes": ["The moments on uranium are the spins alone, without the orbital moment, which opposes the spin and is usually as large or larger. The real moments on uranium, and their order, may be quite different, and in many such metals they vanish.", "Uranium has no stable isotope, so this crystal is radioactive."], "caution": "Some of these results are doubtful; see the notes after them.", "values": {"volume_Å3_per_atom": 13.89, "density_g_per_cm3": 15.07, "formation_energy_eV_per_atom": -1.379, "band_gap_eV": 0.0, "magnetic_order": "ferromagnetic", "net_spin_moment_μB_per_formula_unit": 1.11, "largest_atomic_spin_moment_μB": 0.9}, "structure": {"cell": {"a": 4.807}, "sites": [["U", "4a", 0, 0, 0], ["N", "4b", 0.5, 0.5, 0.5]], "relaxed_in": "PBEsol", "starting_structure": "a measured one from the Crystallography Open Database", "before_relaxation": {"space_group": "Fm-3m", "cell": {"a": 4.89}, "sites": [["U", "4a", 0, 0, 0], ["N", "4b", 0.5, 0.5, 0.5]]}}, "measured": ["Measured at an unlisted temperature: a = 4.890 Å (Monatshefte für Chemie 110, 1109, 1979; COD 1537957). The relaxed volume is 5.0% smaller."], "notes_on_the_results": {"notes": ["Relaxed UN: space group Fm-3m, 2 atoms in the primitive cell, 13.89 Å³ per atom, 15.07 g/cm³", "Neighbours: U has 6 N at 2.40 Å and 12 U at 3.40 Å [UN₆ octahedron]. N has 6 U at 2.40 Å.", "Formation energy: −1.379 eV per atom, from α-U (space group Cmcm) and N₂ molecules.", "Magnetism: ferromagnetic, with a net moment of 1.11 μB per formula unit (μ₀M = 0.466 T). The pairs that N bridges at over 140° are U–N–U at 4.81 Å (180°). The moments within atomic spheres, whose radii are about 0.4 of each atom's shortest bond and so grow with it, are U 0.90, N −0.05 μB.", "This is the lowest state found from 15 collinear starts. On the structure relaxed from parallel spins, rougher runs with fewer k-points give the states these energies in meV per U, by the share of U–U pairs that are opposed: parallel, 0; 1/3 at 3.40 Å and 1/3 at 4.81 Å, +19.2; 1/4 at 3.40 Å and half at 4.81 Å, +21; 2/3 at 3.40 Å and none at 4.81 Å (0.7 μB on U), +33; half at 3.40 Å and all at 4.81 Å (0.7 μB on U), +40. With each relaxed and with the full k-points, the best other state of short period lies 28 meV per U higher. An order that turns over less often, as with two layers up and two down, or unevenly, as with one spin in four, lies closer to parallel spins, at +14.8 meV per U with the full k-points, but isn't counted as the best other state. At least one more order whose period is longer than the shortest in its direction lies closer too, and isn't counted either. The list leaves out further states, from +49 up.", "The fillings of the 5f orbitals in these states weren't compared, so some of the difference between them may not be a coupling of the spins. A test from parallel spins can end in the filling that they have here, and so can't rule that out.", "Band gap (PBEsol): none, so it is a metal. The density of states at the Fermi level, averaged over about 0.1 eV, is 2.03 per eV per atom. Its spin polarisation is 65%, in favour of the majority spin. Spin–orbit coupling, which is left out, splits the 5f bands of uranium, and DFT can miss strong correlation in them, so the real states at the Fermi level may be quite different."]}, "run_times": {"this_calculation": ["VASP, PBEsol single point, 21 runs: from 6 s (2 atoms, 11×11×11 k-mesh, light settings) to 2.6 min (8 atoms, 1,024 k-points, spin-polarised) on 16 vCPUs, summing to 13 min.", "The learned potential PET-OMat, finite-difference Hessian to precondition DFT's relaxation, 6 runs: from 7 s (2 atoms) to 10 s (8 atoms) on 4 vCPUs (AMD EPYC), summing to 53 s.", "VASP, PBEsol relaxation, 6 runs (spin-polarised): from 39 s (2 atoms, 12×12×12 k-mesh, 3 steps) to 2.8 min (8 atoms, 196 k-points, 4 steps) on 16 vCPUs, summing to 9.0 min.", "VASP, PBEsol single point with band energies (2 atoms, 16×16×16 k-mesh, bands at 145 k-points, spin-polarised): 26 s on 16 vCPUs (Intel Xeon).", "Together these used 6.1 vCPU-hours."]}}